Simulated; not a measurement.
{"formula": "Pd7AuTe2", "space_group": "I4/mmm", "property": "Mössbauer parameters", "of": {"nucleus": "197Au"}, "method": {"name": "r²SCAN", "program": "dft", "known_error": "Those of linear gold(I) were 11 to 38% too small, and those of square-planar gold(III) up to 1.9 mm/s off, most of all where the measured one is near zero."}, "notes": ["Spin–orbit coupling is left out, which can move the gradients at and beside Au and Te. In our tests it moved some heavy elements' by next to nothing, and Bi's in Bi₂Se₃ by over half."], "structure": {"cell": {"a": 4.016, "c": 22.372}, "sites": [["Pd", "2a", 0, 0, 0], ["Pd", "4d", 0, 0.5, 0.25], ["Pd", "8g", 0, 0.5, 0.0892], ["Au", "2b", 0, 0, 0.5], ["Te", "4e", 0, 0, 0.1665]], "relaxed_in": "r²SCAN", "starting_structure": "a calculated one from the Alexandria database"}, "values": {"sites": {"Au": {"isomer_shift_mm_per_s": null, "quadrupole_splitting_mm_per_s": 0.17, "Vzz_1e21_V_per_m2": 1.57, "asymmetry": 0, "Vzz_axis": "along c"}}}, "ground_state": {"method": "r²SCAN", "program": "dft", "energy_above_hull_meV_per_atom": 44, "magnetic_order": "none"}, "notes_on_the_results": {"notes": ["The parameters are for atoms at rest. Velocities are for the γ ray of 77.3 keV. The splitting has the sign of eQVzz, for the ground level's tabulated quadrupole moment Q of +547 mb (Stone, IAEA, INDC(NDS)-0833, 2021).", "At Au the isomer shift comes out as +0.91 mm/s.", "By Löwdin's projections in the DFT code, Au's d orbitals hold 9.75 electrons, and dxy + dx²−y² − (dxz + dyz)/2 − dz² is 0.00, with z along the axis of Vzz. These counts move charge from anions to cations, so they compare only between sites with like neighbours, and to about 0.03 electron. A positive imbalance makes Vzz more positive, but uneven p orbitals, which aren't counted, often outweigh it.", "The isomer shift is against a source in Pt, from the density at the nucleus by a straight line that is fitted to the measured shifts of 12 sites. It misses those by nearly a fifth of their range, so the shift isn't given as a value."]}, "run_times": {"this_property": ["r²SCAN single point with electric field gradients (10 atoms, 2,304 k-points): 2.5 min on 4 vCPUs (Intel Xeon).", "r²SCAN single point with electric field gradients on a coarser k-mesh as a check (10 atoms, 1,024 k-points): 36 s on 4 vCPUs (Intel Xeon).", "r²SCAN single point (10 atoms, 576 k-points): 26 s on 4 vCPUs (AMD EPYC).", "Together these used 14 vCPU-minutes."]}}